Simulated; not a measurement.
{"formula": "GdNi2O4", "space_group": "C2/c", "property": "Mössbauer parameters", "of": {"nucleus": "155Gd"}, "method": {"name": "r²SCAN", "program": "dft", "known_error": "In our tests its isomer shifts missed 17 measured ones by 0.02 mm/s on average, of a range of 0.7."}, "notes": ["The parameters are for atoms at rest. Velocities are for the γ ray of 86.5 keV. They are calculated without the U, on the structure and in the magnetic order that r²SCAN+U gave. The coupling is eQVzz, for the ground level's tabulated quadrupole moment Q of +1270 mb (Stone, IAEA, INDC(NDS)-0833, 2021).", "The isomer shift is against a source in SmPd₃, from the density at the nucleus by a straight line that is fitted to the measured shifts of 17 sites. Thirteen of those sites are in closely related silicides, and none is in an oxide. In our tests on three metals, Vzz was 0.4 to 1.6 times the measured one.", "Spin–orbit coupling is left out, which can move the gradients at and beside Gd. In our tests it moved some heavy elements' by next to nothing, and Bi's in Bi₂Se₃ by over half.", "The gradients are those of the magnetic state, whose order, uneven filling of the orbitals or slight distortion can give a site a gradient or an asymmetry that the structure's symmetry forbids.", "The remaining notes are on the crystal's structure and ground state.", "In our tests on oxides, the gap in r²SCAN with a U missed measured ones by 0.5 eV on average, and was about as often too wide as too narrow.", "r²SCAN+U can choose the wrong magnetic order, or give one to a crystal that really has none.", "With a U, an order of the d orbitals can distort a crystal far more than it really does."], "caution": "The crystal's structure or ground state is in some doubt; see the notes after the results.", "values": {"sites": {"Gd": {"isomer_shift_mm_per_s": 0.53, "quadrupole_coupling_mm_per_s": -5.88, "Vzz_1e21_V_per_m2": -13.4, "asymmetry": 0.49, "Vzz_axis": "along b"}}}, "structure": {"cell": {"a": 7.392, "b": 9.71, "c": 5.692, "beta": 130.28}, "sites": [["Gd", "4e", 0, 0.372, 0.25], ["Ni", "4a", 0, 0, 0], ["Ni", "4c", 0.25, 0.25, 0], ["O", "8f", 0.109, 0.1813, 0.5893], ["O", "8f", 0.2043, 0.4356, 0.7901]], "relaxed_in": "r²SCAN+U (U = 2.4 eV on Ni)", "starting_structure": "a guess, made by putting other elements into another crystal's structure, and relaxing or resizing it with learned potentials"}, "ground_state": {"method": "r²SCAN+U", "program": "dft", "energy_above_hull_meV_per_atom": 118, "magnetic_order": "antiferromagnetic"}, "notes_on_the_results": {"notes": ["No hyperfine field is given, since in our tests at Eu and Gd its contact part was 3 to 8 times the whole measured field.", "The remaining notes are on the crystal's structure and ground state.", "The crystal's relaxation began in space group I4_1/a with 14 atoms in the primitive cell, and didn't keep that symmetry.", "The electrons with a U may settle in several states, and this is the lowest that a search found in this cell."]}, "run_times": {"this_property": ["r²SCAN single point (14 atoms, 60 k-points, spin-polarised): 1.8 min on 4 vCPUs (AMD EPYC).", "r²SCAN single point (14 atoms, 288 k-points, spin-polarised): 1.7 min on 16 vCPUs (AMD EPYC).", "r²SCAN single point with electric field gradients (14 atoms, 288 k-points, spin-polarised): 76 s on 16 vCPUs (AMD EPYC).", "Together these used 54 vCPU-minutes."]}}